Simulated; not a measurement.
{"material": "amorphous Hf₆₄Mg₁₉Nb₁₀Al₇ oxide", "nominal_atomic_percent": {"Al": 2.48, "Hf": 22.65, "Mg": 6.73, "Nb": 3.54, "O": 64.6}, "how_its_cells_were_made": "The learned potential PET-MAD-S 1.6 cooled 6 melts of about 101 atoms (starting temperature 4000 to 4500 K) at 87 to 98 K/ps, with its pressure corrected to DFT's, to 45% of their starting temperature, and then to 300 K in a few ps. VASP, in r²SCAN+rVV10 without spin, then relaxed each glass's atoms and volume at 0 K. Springs kept the hot anions from pairing. So fast a quench leaves more disorder than a real glass has, and the composition may really crystallise or unmix.", "cell": "Number 3 of 6. One cell's values scatter about the glass's.", "atoms_in_the_cell": {"Al": 2, "Hf": 23, "Mg": 7, "Nb": 4, "O": 66}, "structure": {"method": "A learned potential's quench, last relaxed in r²SCAN+rVV10 by our DFT code.", "cubic_cell_side_angstrom": 10.865, "positions_angstrom": {"Al": [[9.88, 5.63, 0.09], [0.36, 9.54, 8.01]], "Hf": [[6.84, 3.51, 5.16], [5.3, 3.88, 8.04], [4.14, 9.8, 4.51], [8.29, 9.5, 8.34], [3.92, 0.42, 1.25], [5.79, 0.51, 9.17], [9.84, 5.38, 4.76], [9.32, 3.19, 2.13], [8.01, 3.67, 9.86], [8.09, 0.3, 0.86], [2.06, 8.56, 2.35], [10.67, 4.57, 7.92], [10.56, 8.75, 0.36], [9.71, 1.72, 6.74], [1.92, 7.49, 6.14], [2.55, 6.07, 9.05], [1.96, 5.28, 3.55], [7.63, 6.31, 7.6], [7.68, 8.22, 4.9], [4.8, 6.5, 4.51], [2.25, 1.58, 8.95], [10.83, 9.87, 4.55], [3.17, 9.22, 9.59]], "Mg": [[7.33, 0.42, 4.51], [0.52, 2.55, 4.28], [4.12, 4.35, 1.48], [7.23, 5.72, 2.41], [0.67, 0.69, 1.38], [5.57, 8.78, 7.04], [5.78, 6.84, 9.99]], "Nb": [[6.02, 2.22, 2.24], [1.53, 3.86, 0.18], [5.75, 8.59, 1.86], [3.22, 2.31, 6.0]], "O": [[2.0, 9.1, 4.4], [0.03, 4.32, 3.4], [1.7, 1.8, 7.0], [9.36, 5.71, 6.71], [4.91, 3.33, 6.08], [7.38, 9.49, 1.79], [6.29, 7.62, 3.49], [3.6, 0.68, 5.27], [6.88, 10.71, 7.59], [6.95, 7.87, 8.78], [0.37, 8.94, 6.34], [8.36, 4.83, 0.85], [10.63, 1.83, 2.58], [6.19, 5.11, 4.22], [3.95, 5.26, 7.92], [6.46, 2.48, 9.15], [8.81, 9.83, 4.5], [5.93, 2.03, 4.11], [3.27, 4.64, 10.53], [9.97, 10.67, 0.49], [9.34, 2.9, 8.41], [8.45, 8.19, 6.78], [1.64, 1.9, 0.08], [1.3, 3.46, 8.96], [10.55, 3.52, 6.08], [3.0, 5.99, 5.23], [6.13, 6.99, 1.01], [8.52, 2.27, 0.35], [7.02, 4.4, 6.97], [2.05, 8.11, 8.2], [2.15, 3.95, 1.91], [3.95, 8.27, 5.89], [4.64, 9.81, 8.4], [10.14, 8.75, 9.22], [6.32, 7.0, 6.16], [9.6, 7.18, 0.79], [1.59, 10.54, 8.82], [8.65, 6.73, 3.95], [9.21, 5.34, 9.26], [4.01, 8.26, 3.06], [10.84, 0.85, 5.15], [7.4, 10.39, 9.99], [6.02, 1.01, 0.63], [0.81, 5.69, 10.19], [10.58, 4.04, 0.7], [5.09, 10.6, 2.81], [2.33, 3.26, 4.68], [7.85, 1.39, 2.62], [1.56, 6.71, 2.25], [3.92, 7.34, 9.78], [6.52, 5.16, 9.26], [3.95, 5.53, 2.96], [8.41, 3.94, 3.83], [3.74, 0.52, 10.08], [4.13, 2.29, 1.91], [6.1, 9.7, 5.18], [8.06, 1.84, 5.75], [6.14, 3.95, 1.7], [1.68, 8.8, 0.27], [1.27, 5.87, 7.4], [9.85, 10.78, 7.7], [0.12, 9.27, 2.53], [0.61, 6.51, 4.81], [2.3, 10.74, 2.15], [4.46, 9.31, 0.57], [4.01, 2.17, 8.09]]}}, "density": {"method": "The volume that VASP's r²SCAN+rVV10 gave after the learned potential's quench.", "known_error": "It was 4% from the measured density (root mean square) in 45 oxide glasses and dense films.", "g_per_cm3": 7.45}, "thermal_conductivity": {"method": "Calculated by the harmonic theory of Allen and Feldman, in r²SCAN+rVV10 without spin, by our plane-wave PAW DFT code. That relaxed the cell's atoms again at its volume, to 0.003 eV/Å, and found its force constants by perturbation theory, at 500 eV and Γ. They were interpolated to 4×4×4 wavevectors, with the long-ranged forces of the Born charges. A mode's diffusivity sums its couplings to the others by the heat flux, and we gave that sum's delta function a Gaussian's standard deviation of 1.1 meV, which is four spacings of the lower half of the modes. The modes have Bose–Einstein statistics, and the structure is frozen at every temperature. Anharmonicity, the long free paths of sound waves, any electrons' heat and a film's interfaces are left out.", "known_error": "It usually reads low, and it failed its check on films. For about 55 bulk oxide glasses at room temperature, it gave a median 0.8 of the measured value, and 0.65 to 1.1 for eight in ten. About a quarter of those were measured as diffusivities, which we multiplied by our own heat capacities. For 19 oxide and nitride films the median was 0.8 too, but that range was 0.5 to 1.6, and it predicted the changes between one laboratory's films no better than assuming none. In–Zn and In–Ga–Zn oxides read 0.45 to 0.75, and no oxide of Hf or Zr could be checked. Other temperatures are nearly unchecked, and the cold values can be much lower still, as Si₃N₄'s was at 100 K.", "cautions": ["Some of these results are doubtful; see the notes after them."], "at_300_k_w_per_m_k": 0.805, "along_x_y_and_z_at_300_k_w_per_m_k": [0.816, 0.824, 0.776], "by_temperature_w_per_m_k": {"100 K": 0.403, "150 K": 0.549, "200 K": 0.661, "250 K": 0.745, "300 K": 0.805, "400 K": 0.883, "500 K": 0.926, "600 K": 0.953}, "notes_on_the_results": {"cautions": ["In this cell, some interpolated modes away from Γ are imaginary, and are left out."]}}, "dielectric_response": {"method": "Perturbation theory in r²SCAN+rVV10 by our DFT code, on a shifted 2×2×2 mesh, with the ions' part from the harmonic modes at Γ. One soft mode can dominate that part in a cell.", "known_error": "These weren't themselves checked against measurements. In 356 oxide cells both constants were a median 2% above those of a method in VASP, whose static constant erred by about 25% against measured oxides. That one was 1.6 to 1.8 times too high for five of nine films with much La or Zr, and only 0.4 to 0.6 of the four highest measured constants, those of Nb₂O₅, SrTa₂O₆, LaLuO₃ and a bismuth borate.", "electronic_dielectric_constant": 4.0, "static_dielectric_constant": 19.2, "mean_born_charges_e": {"Al": 3.08, "Hf": 4.88, "Mg": 2.22, "Nb": 5.23, "O": -2.34}}, "run_times": ["r²SCAN+rVV10 relaxation, perturbation theory with a field and Allen–Feldman sums in our DFT code (102 atoms): 962 s on 16 vCPUs (AMD EPYC)."]}